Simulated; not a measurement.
{"material": "amorphous Si₂₃Sb₅S₆₂Te₁₀", "family": "infrared chalcogenide glasses", "design": {"base": "S", "second": "Te", "second_percent": 10, "third": "Si", "third_percent": 23, "fourth": "Sb", "fourth_percent": 5}, "nominal_atomic_percent": {"S": 62.0, "Sb": 5.0, "Si": 23.0, "Te": 10.0}, "method": "One cell of this glass, which learned potentials quenched from the melt and DFT then relaxed. One cell's values scatter about the glass's. The melts were cooled under a load, which was chosen to bring six trial glasses near their measured densities. So fast a quench leaves more disorder than a real glass has, and the composition may really crystallise or unmix. VASP then calculated the cells in r²SCAN+rVV10 at one k-point, without spin. A cell counts as relaxed if no force is over 0.15 eV/Å. A learned potential proposes how the ions follow a strain or a field, and directions in which it slides are pinned. That can leave one cell's modulus a fifth too high. The moduli are Voigt's averages, an upper bound. Neighbours are counted within 0.4 Å of the sum of their covalent radii but not across four-membered rings, and their means are over the atoms. The mean bond length averages each kind of bond's median. The formation energy is from the elements' crystals and molecules, whose runs had their own cutoff and k-meshes, with no correction. The electrons' responses are plain r²SCAN's. The spectrum is of independent electrons on a finer mesh, with the empty bands raised by HSE06's shift. Tauc's line is fitted where α is 100,000 to 400,000 per cm. The index is at 1550 nm, from that spectrum alone. The index leaves out the defects' absorption, below the Tauc gap or under 0.25 eV in r²SCAN. A nearly gapless cell's index can be a fifth from the others'.", "check_against_measurements": {"summary": "Against measurements on chalcogenide films and glasses, this method's mean error, and its root-mean-square error in a change, were: density 3% low and 4% (32 cases, and 1 with no value); Young's modulus 14% low and 20% (32 cases); index 7% high and 11% (18 cases); dielectric constant κ 4% high and 24% (8 cases, and 2 with no value); Tauc gap 22% low and 29% (27 cases). Over amorphous materials of all sorts, they were 1% high and 2% for 50 bond lengths, and 1% high and 13% for 53 coordination numbers. Between like materials the Tauc gap did no better than predicting no change. There were too few cases to judge dielectric constant κ. No formation energy or thermal conductivity was compared.", "properties": {"density": {"bar": "met", "least_change_taken_as_resolved": "10%"}, "Young's modulus": {"bar": "missed, with an error in a change of 20%, against a bar of 13% and 44% for predicting no change", "least_change_taken_as_resolved": "22%"}, "refractive index": {"bar": "missed, with an error in a change of 11%, against a bar of 3.5% and 22% for predicting no change", "least_change_taken_as_resolved": "13%"}, "mean bond length": {"bar": "missed, with an error in a change of 2.7% among films, against a bar of 2% and 22% for predicting no change", "least_change_taken_as_resolved": "4%"}, "mean coordination number": {"bar": "missed, with an error in a change of 13% (15% among films), against a bar of 10% and 69% for predicting no change", "least_change_taken_as_resolved": "17%"}}, "failed": {"Tauc gap, between like materials": "an error in a change of 29%, against a bar of 9% and 24% for predicting no change"}}, "atoms_in_the_cell": {"S": 61, "Sb": 4, "Si": 23, "Te": 10}, "density_g_per_cm3": 2.602, "youngs_modulus_gpa": 15.834, "mean_coordination": 2.592, "mean_bond_length_angstrom": 2.242, "formation_energy_ev_per_atom": -0.462, "bulk_modulus_gpa": 12.856, "shear_modulus_gpa": 6.115, "failures": [], "structure_from_the_learned_potential": {"cubic_cell_side_angstrom": 14.1, "positions_angstrom": {"S": [[11.592, 9.503, 0.641], [13.139, 8.358, 8.633], [9.827, 5.905, 9.005], [10.517, 12.287, 5.447], [3.748, 8.713, 0.176], [6.22, 13.394, 12.846], [4.433, 3.311, 9.441], [4.526, 12.343, 7.756], [4.176, 13.631, 3.561], [3.383, 0.279, 10.909], [10.405, 6.708, 2.916], [8.979, 5.182, 0.037], [5.598, 2.833, 3.736], [0.525, 10.377, 14.026], [10.527, 3.266, 2.17], [0.765, 6.873, 12.601], [2.012, 3.545, 11.816], [7.051, 4.267, 6.751], [11.851, 1.284, 4.83], [4.019, 5.126, 5.955], [9.149, 0.823, 0.084], [5.507, 2.636, 12.378], [0.305, 7.637, 2.134], [12.449, 5.397, 0.219], [3.718, 9.047, 6.757], [11.498, 2.17, 8.179], [8.385, 11.85, 0.908], [3.478, 1.39, 0.693], [2.162, 2.044, 3.899], [11.444, 13.053, 2.032], [13.569, 4.854, 8.636], [2.777, 10.532, 2.69], [3.863, 7.136, 3.367], [8.453, 0.388, 3.34], [7.501, 6.905, 11.445], [1.008, 13.464, 1.777], [13.321, 10.478, 3.382], [12.85, 2.69, 11.359], [9.204, 2.55, 10.759], [4.186, 5.898, 12.26], [6.641, 0.668, 9.524], [4.75, 9.423, 10.192], [1.915, 9.935, 7.334], [2.253, 7.066, 9.151], [10.183, 3.97, 5.611], [8.622, 0.935, 6.605], [5.663, 6.704, 8.736], [13.034, 4.629, 3.698], [9.18, 12.574, 11.527], [10.625, 7.635, 11.964], [6.137, 9.392, 2.823], [6.58, 7.684, 5.708], [0.571, 6.989, 5.976], [8.298, 8.315, 0.529], [12.368, 13.313, 12.558], [6.976, 5.822, 2.74], [4.554, 1.642, 6.537], [8.847, 9.365, 9.498], [3.462, 11.923, 13.472], [6.986, 12.294, 5.34], [1.88, 4.939, 0.892]], "Sb": [[2.008, 13.965, 13.567], [6.776, 12.547, 10.589], [12.497, 6.506, 7.118], [10.953, 10.724, 2.737]], "Si": [[4.094, 3.926, 11.459], [5.95, 7.457, 3.681], [8.783, 13.437, 5.177], [13.495, 9.481, 1.51], [8.66, 6.542, 1.649], [4.054, 8.123, 8.68], [11.455, 3.223, 4.082], [0.962, 8.06, 7.761], [5.365, 3.459, 5.756], [8.885, 7.024, 13.031], [10.464, 1.978, 6.342], [4.116, 8.934, 2.259], [11.621, 5.111, 2.148], [2.549, 10.452, 0.557], [9.238, 7.483, 10.291], [5.787, 5.99, 6.755], [2.219, 5.341, 12.918], [0.284, 6.295, 0.5], [4.142, 1.431, 4.464], [8.25, 13.186, 13.318], [2.609, 0.532, 2.433], [9.431, 13.55, 1.693], [5.036, 1.551, 10.583]], "Te": [[10.81, 4.322, 10.875], [3.812, 11.744, 9.89], [7.14, 11.189, 7.492], [10.462, 0.694, 9.743], [9.939, 10.562, 7.4], [0.542, 3.402, 7.0], [13.654, 13.436, 8.63], [12.92, 1.438, 13.326], [1.48, 1.467, 8.615], [14.078, 12.376, 11.08]]}}, "structure_relaxed_by_dft": {"cubic_cell_side_angstrom": 14.071, "positions_angstrom": {"S": [[11.531, 9.457, 0.739], [13.095, 8.47, 8.613], [10.171, 5.373, 9.36], [10.625, 12.435, 5.644], [3.743, 8.731, 0.141], [6.268, 13.327, 12.827], [4.495, 3.327, 9.394], [4.755, 12.342, 7.741], [4.151, 13.584, 3.509], [3.513, 0.245, 10.786], [10.255, 6.79, 2.94], [8.892, 5.253, 0.061], [5.685, 2.747, 3.733], [0.469, 10.35, 13.981], [10.452, 3.344, 2.218], [0.749, 6.813, 12.561], [2.03, 3.483, 11.729], [7.003, 4.255, 6.759], [11.812, 1.409, 4.887], [4.015, 5.09, 5.795], [9.21, 0.73, 0.092], [5.555, 2.614, 12.325], [0.35, 7.61, 2.111], [12.321, 5.507, 0.234], [3.689, 9.017, 6.703], [11.394, 2.341, 8.251], [8.379, 11.784, 0.999], [3.543, 1.343, 0.598], [2.203, 2.085, 3.785], [11.459, 12.993, 2.108], [13.714, 4.922, 8.765], [2.747, 10.609, 2.596], [3.754, 7.219, 3.363], [8.48, 0.374, 3.386], [7.518, 6.772, 11.328], [0.99, 13.519, 1.671], [13.35, 10.421, 3.419], [12.786, 3.035, 11.279], [9.055, 2.204, 10.824], [4.166, 5.834, 12.293], [6.739, 0.681, 9.457], [5.072, 9.476, 10.007], [1.945, 10.044, 7.242], [2.22, 7.42, 9.363], [10.132, 4.086, 5.671], [8.585, 1.036, 6.622], [5.486, 6.565, 8.715], [12.943, 4.767, 3.717], [9.173, 12.308, 11.548], [10.53, 7.764, 11.921], [6.081, 9.429, 2.848], [6.496, 7.68, 5.714], [0.683, 7.008, 6.076], [8.152, 8.361, 0.474], [12.253, 13.548, 12.535], [6.83, 5.869, 2.689], [4.476, 1.631, 6.503], [9.08, 8.24, 8.475], [3.371, 11.907, 13.29], [7.089, 12.232, 5.4], [1.768, 4.816, 0.863]], "Sb": [[1.975, 13.992, 13.44], [6.864, 12.561, 10.573], [12.596, 6.486, 7.197], [10.974, 10.674, 2.84]], "Si": [[4.116, 3.891, 11.419], [5.842, 7.491, 3.688], [8.828, 13.475, 5.267], [13.475, 9.447, 1.532], [8.531, 6.617, 1.656], [4.082, 8.18, 8.661], [11.39, 3.34, 4.131], [0.974, 8.213, 7.803], [5.361, 3.415, 5.718], [8.799, 7.076, 12.98], [10.422, 2.1, 6.388], [4.069, 8.989, 2.23], [11.507, 5.209, 2.176], [2.514, 10.454, 0.472], [9.33, 7.189, 10.231], [5.715, 5.956, 6.711], [2.18, 5.259, 12.879], [0.248, 6.256, 0.486], [4.145, 1.415, 4.412], [8.286, 13.057, 13.345], [2.635, 0.556, 2.348], [9.452, 13.479, 1.754], [5.118, 1.577, 10.5]], "Te": [[10.468, 4.003, 11.36], [3.938, 11.744, 9.826], [7.169, 11.049, 7.525], [10.656, 0.557, 9.657], [9.991, 10.63, 7.383], [0.696, 3.468, 7.119], [13.161, 13.207, 8.539], [12.92, 1.697, 13.231], [1.105, 1.228, 8.51], [13.783, 12.351, 11.093]]}}, "run_times": ["melt and quench on a learned NEP in LAMMPS, and an anneal on PET-MAD-S 1.6, 6 runs (98 to 102 atoms): 1,040 to 1,114 s each on 4 vCPUs (AMD EPYC).", "r²SCAN+rVV10 relaxation in VASP, 6 runs (98 to 102 atoms): 471 to 2,121 s each on 16 vCPUs (AMD EPYC, Intel Xeon).", "r²SCAN response to a field in VASP, with no result: 127 s on 16 vCPUs (AMD EPYC).", "r²SCAN+rVV10 elastic constants in VASP, 5 runs (98 to 102 atoms): 1,066 to 2,090 s each on 16 vCPUs (AMD EPYC, Intel Xeon).", "HSE06 levels in VASP, 4 runs (98 to 102 atoms): 151 to 1,943 s each on 16 vCPUs (AMD EPYC, Intel Xeon).", "r²SCAN optical spectrum in VASP, 4 runs (98 to 102 atoms): 403 to 732 s each on 16 vCPUs (AMD EPYC, Intel Xeon).", "r²SCAN response to a field in VASP, 3 runs (98 to 102 atoms): 1,839 to 3,712 s each on 16 vCPUs (AMD EPYC, Intel Xeon).", "r²SCAN+rVV10 force constants in VASP, with no result, 2 runs: 332 to 347 s each on 16 vCPUs (AMD EPYC, Intel Xeon).", "r²SCAN+rVV10 elastic constants in VASP, with no result: 355 s on 16 vCPUs (AMD EPYC).", "r²SCAN+rVV10 force constants in VASP (98 atoms): 1,043 s on 16 vCPUs (AMD EPYC)."]}